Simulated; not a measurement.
{"material": "amorphous Si₀.₉Ti₀.₁O₁.₇₁N₀.₁₉ on GaN", "family": "amorphous insulators on GaN and silicon carbide", "design": {"channel": "GaN", "host": "Si", "guest": "Ti", "share": 0.1, "nitrogen": 0.1}, "what": "one cell of amorphous Si₀.₉Ti₀.₁O₁.₇₁N₀.₁₉", "formula": "Ti4N8O68Si36", "method": "Quenched from the melt with the learned potential PET-MAD, which also gave the vibrations, and relaxed with its cell in r²SCAN (our DFT code). The gap with vibrations is from one snapshot, so its difference from the gap at rest is noisy. A gap is at Γ. It passes over one filled level for every 20 anions, and up to as many empty ones that are spread over fewer than ten atoms. The optical permittivity is from r²SCAN in VASP.", "check_against_measurements": {"summary": "Barriers for holes were compared with 18 photoemission values from three groups, mostly of simple oxides on GaN. A change of insulator within one group's values was 0.63 eV off, against 1.03 eV for predicting no change, but among the metal oxides alone it was hardly better than predicting no change. Barriers for electrons failed the same check (1.6 eV off, no better than no change), and oxynitrides, the interface's own dipole and the other properties are unchecked.", "properties": {"barrier for holes": {"bar": "missed, with an error in a change of 0.63 eV, where 0.5 was allowed and predicting no change gives 1.03", "least_change_taken_as_resolved": "0.65 eV"}}, "failed": {"barrier for electrons": "an error in a change of 1.63 eV, against a bar of 0.50 and 1.60 for predicting no change"}}, "known_limit": "Against 12 measured cases on GaN and SiC, ten of this method's conduction edges were within about 0.8 eV, as often high as low. MgO's was about 3 eV too low, and that of an oxide of Al and Ti 1.5 eV too high. So a change in the barrier for electrons between insulators was no better than predicting none.", "caveats": ["By our own rule, a cell is partly crystallised if its cations' strongest Bragg peak is over half a perfect crystal's. Glassy ones have 0.15 to 0.4 of it, and some lie between.", "The hybrid's gaps of these glasses can miss those of real films by about 2 eV either way. Silica's is 9.9 eV against a measured 8.9 (Afanas'ev and Stesmans, 2000), and MgO's barriers on GaN are 2.3 eV for holes and 0.1 for electrons, against a measured 1.2 and 2.8 (Supardan and colleagues, 2019)."], "quench_ps": 13.8, "partly_crystallised": false, "density_g_cm3": 2.306, "optical_permittivity_zz": 2.413, "gap_ev": {"r2scan": 4.135, "hse06": 5.402, "dielectric_dependent_pbe0": 7.881, "dielectric_dependent_pbe0_with_vibrations": 7.53}, "cations": {"Si": {"anions_around": 3.972, "median_bond_angstrom": 1.625}, "Ti": {"anions_around": 4.75, "median_bond_angstrom": 1.854}}, "largest_force_left_ev_angstrom": 0.026, "structure_from_learned_potential": {"lattice_angstrom": [[12.025, 0.0, 0.0], [0.0, 12.025, 0.0], [0.0, 0.0, 12.025]], "sites_fractional": [["O", 0.782, 0.1784, 0.7955], ["Ti", 0.9522, 0.9555, 0.403], ["O", 0.9341, 0.18, 0.6415], ["Si", 0.0984, 0.0689, 0.8226], ["Si", 0.1062, 0.8678, 0.258], ["O", 0.8898, 0.6399, 0.3317], ["O", 0.7066, 0.475, 0.6832], ["Si", 0.4882, 0.2307, 0.2717], ["Si", 0.0113, 0.8256, 0.8459], ["O", 0.2816, 0.2602, 0.0572], ["O", 0.8509, 0.6452, 0.655], ["O", 0.7447, 0.4923, 0.2725], ["N", 0.5219, 0.5689, 0.7917], ["O", 0.297, 0.824, 0.0276], ["Si", 0.5899, 0.9932, 0.946], ["N", 0.9617, 0.5991, 0.1231], ["O", 0.4683, 0.7114, 0.4395], ["Si", 0.5267, 0.9934, 0.1981], ["O", 0.1428, 0.0873, 0.0916], ["O", 0.3162, 0.2781, 0.7223], ["O", 0.6642, 0.2889, 0.5752], ["Ti", 0.275, 0.4101, 0.3648], ["O", 0.6405, 0.6604, 0.5811], ["Si", 0.4254, 0.523, 0.7023], ["O", 0.2178, 0.4208, 0.2154], ["O", 0.1947, 0.135, 0.8891], ["Si", 0.7725, 0.5863, 0.3675], ["Si", 0.9862, 0.6492, 0.6634], ["O", 0.1349, 0.3906, 0.85], ["Si", 0.3608, 0.6414, 0.4805], ["O", 0.0401, 0.6597, 0.5392], ["Si", 0.9076, 0.2109, 0.7694], ["Si", 0.4478, 0.5723, 0.1089], ["O", 0.1044, 0.2008, 0.506], ["N", 0.4822, 0.4062, 0.6372], ["Si", 0.6668, 0.2053, 0.8547], ["O", 0.1383, 0.4073, 0.4286], ["O", 0.3757, 0.3081, 0.2571], ["O", 0.3405, 0.051, 0.017], ["O", 0.6182, 0.8584, 0.4867], ["Si", 0.2275, 0.3796, 0.7502], ["O", 0.8322, 0.8727, 0.4286], ["Si", 0.5983, 0.7275, 0.471], ["O", 0.9287, 0.3417, 0.7859], ["Si", 0.1695, 0.3174, 0.5244], ["O", 0.476, 0.1874, 0.5829], ["Si", 0.893, 0.4936, 0.0472], ["Si", 0.1145, 0.6991, 0.4351], ["O", 0.1024, 0.6257, 0.3218], ["O", 0.7186, 0.1544, 0.1953], ["O", 0.027, 0.8071, 0.1669], ["N", 0.5744, 0.0538, 0.0745], ["Si", 0.6337, 0.1804, 0.0965], ["Si", 0.5878, 0.2009, 0.506], ["O", 0.481, 0.9155, 0.9243], ["O", 0.9881, 0.4479, 0.289], ["O", 0.5521, 0.27, 0.1579], ["O", 0.0874, 0.9374, 0.8509], ["O", 0.5505, 0.2583, 0.3866], ["Si", 0.0428, 0.1188, 0.5919], ["O", 0.6123, 0.3103, 0.7925], ["O", 0.6516, 0.0863, 0.482], ["O", 0.0359, 0.7489, 0.9554], ["O", 0.3819, 0.4576, 0.0791], ["N", 0.4369, 0.8943, 0.1539], ["O", 0.6266, 0.95, 0.2776], ["O", 0.3057, 0.4881, 0.76], ["O", 0.244, 0.7099, 0.4684], ["O", 0.0714, 0.2401, 0.2259], ["Si", 0.6799, 0.5077, 0.1584], ["Si", 0.7804, 0.8144, 0.9269], ["Si", 0.3948, 0.2938, 0.6085], ["N", 0.7468, 0.5102, 0.0405], ["O", 0.7817, 0.5254, 0.4858], ["O", 0.9248, 0.1074, 0.1509], ["O", 0.8707, 0.2697, 0.2895], ["O", 0.9292, 0.373, 0.1009], ["O", 0.4648, 0.0981, 0.2632], ["Si", 0.24, 0.1383, 0.0148], ["Si", 0.8384, 0.1466, 0.2474], ["Si", 0.7452, 0.5781, 0.6053], ["Ti", 0.6134, 0.5958, 0.8988], ["O", 0.8804, 0.8576, 0.8468], ["O", 0.6734, 0.6771, 0.3683], ["O", 0.1411, 0.3681, 0.6452], ["O", 0.032, 0.7555, 0.7329], ["O", 0.8408, 0.0594, 0.35], ["N", 0.0658, 0.9999, 0.2811], ["O", 0.5524, 0.5271, 0.1868], ["O", 0.9835, 0.1337, 0.8497], ["O", 0.2333, 0.8275, 0.2406], ["O", 0.3828, 0.6114, 0.6083], ["O", 0.9476, 0.501, 0.9247], ["Si", 0.3106, 0.3613, 0.1415], ["Si", 0.0105, 0.442, 0.8214], ["Si", 0.0553, 0.1076, 0.1903], ["Si", 0.6168, 0.3728, 0.6715], ["O", 0.0016, 0.0072, 0.5312], ["O", 0.7013, 0.9206, 0.9462], ["O", 0.5937, 0.0919, 0.8539], ["O", 0.6841, 0.2361, 0.9861], ["N", 0.3087, 0.313, 0.4977], ["O", 0.512, 0.631, 0.0093], ["O", 0.0687, 0.8217, 0.3863], ["Si", 0.3346, 0.794, 0.158], ["Si", 0.3874, 0.9258, 0.0202], ["O", 0.1259, 0.0833, 0.6916], ["O", 0.0232, 0.537, 0.7269], ["Si", 0.99, 0.5785, 0.2629], ["Ti", 0.6998, 0.9596, 0.4106], ["Si", 0.9668, 0.7332, 0.0711], ["Si", 0.9707, 0.3332, 0.2247], ["O", 0.3711, 0.6645, 0.1727], ["O", 0.3495, 0.5343, 0.3989], ["O", 0.8409, 0.7771, 0.0441], ["O", 0.7096, 0.7141, 0.8747]]}, "structure_after_r2scan": {"lattice_angstrom": [[12.005, 0.045, -0.123], [0.045, 11.897, 0.021], [-0.123, 0.021, 12.116]], "sites_fractional": [["O", 0.7841, 0.1727, 0.8051], ["Ti", 0.9537, 0.9542, 0.4026], ["O", 0.9296, 0.176, 0.646], ["Si", 0.1026, 0.0678, 0.8223], ["Si", 0.1097, 0.8684, 0.2589], ["O", 0.8881, 0.6464, 0.3286], ["O", 0.71, 0.4733, 0.6768], ["Si", 0.4872, 0.2297, 0.2699], ["Si", 0.0115, 0.8254, 0.8468], ["O", 0.2739, 0.263, 0.0581], ["O", 0.8506, 0.6479, 0.6525], ["O", 0.7473, 0.4952, 0.2701], ["N", 0.529, 0.5626, 0.7936], ["O", 0.2939, 0.8244, 0.0318], ["Si", 0.5854, 0.9936, 0.9455], ["N", 0.9625, 0.6, 0.1232], ["O", 0.4654, 0.7134, 0.4393], ["Si", 0.5305, 0.9907, 0.1971], ["O", 0.1337, 0.0907, 0.0857], ["O", 0.3173, 0.276, 0.7183], ["O", 0.6652, 0.2873, 0.5734], ["Ti", 0.2724, 0.41, 0.3656], ["O", 0.6395, 0.659, 0.5772], ["Si", 0.4288, 0.5213, 0.7036], ["O", 0.2164, 0.4258, 0.2158], ["O", 0.2016, 0.1316, 0.8881], ["Si", 0.773, 0.5902, 0.3652], ["Si", 0.9858, 0.6499, 0.6635], ["O", 0.1376, 0.3881, 0.8464], ["Si", 0.3615, 0.6417, 0.4844], ["O", 0.0401, 0.6609, 0.5411], ["Si", 0.9071, 0.2082, 0.7731], ["Si", 0.4476, 0.5712, 0.1074], ["O", 0.096, 0.2032, 0.5081], ["N", 0.4824, 0.4045, 0.6355], ["Si", 0.6668, 0.2047, 0.8564], ["O", 0.1364, 0.4076, 0.4262], ["O", 0.3719, 0.3052, 0.2565], ["O", 0.3384, 0.0524, 0.0305], ["O", 0.6184, 0.8599, 0.4854], ["Si", 0.2294, 0.3793, 0.7474], ["O", 0.8351, 0.8703, 0.4288], ["Si", 0.5966, 0.7283, 0.4684], ["O", 0.9275, 0.3408, 0.7876], ["Si", 0.1674, 0.3172, 0.5233], ["O", 0.4779, 0.1847, 0.579], ["Si", 0.8943, 0.4941, 0.0466], ["Si", 0.1138, 0.699, 0.4379], ["O", 0.1012, 0.6253, 0.3255], ["O", 0.7153, 0.1583, 0.1972], ["O", 0.0308, 0.8068, 0.1676], ["N", 0.5745, 0.0526, 0.0742], ["Si", 0.6305, 0.1815, 0.0962], ["Si", 0.588, 0.2005, 0.5029], ["O", 0.4742, 0.9175, 0.926], ["O", 0.9842, 0.45, 0.29], ["O", 0.5468, 0.2705, 0.156], ["O", 0.0907, 0.9354, 0.8508], ["O", 0.5488, 0.2603, 0.3848], ["Si", 0.039, 0.119, 0.5939], ["O", 0.6177, 0.3105, 0.7892], ["O", 0.6541, 0.0864, 0.4771], ["O", 0.0367, 0.7484, 0.9564], ["O", 0.3797, 0.4566, 0.0797], ["N", 0.4405, 0.8903, 0.1546], ["O", 0.6333, 0.9459, 0.2745], ["O", 0.3092, 0.4873, 0.7593], ["O", 0.2433, 0.7095, 0.4733], ["O", 0.0711, 0.2407, 0.228], ["Si", 0.682, 0.5078, 0.1557], ["Si", 0.7814, 0.8164, 0.9254], ["Si", 0.395, 0.291, 0.606], ["N", 0.7469, 0.5116, 0.0385], ["O", 0.7854, 0.5284, 0.4826], ["O", 0.9212, 0.1092, 0.1508], ["O", 0.8708, 0.2706, 0.2907], ["O", 0.9282, 0.3722, 0.1019], ["O", 0.4687, 0.0953, 0.2624], ["Si", 0.2363, 0.1388, 0.0168], ["Si", 0.837, 0.1476, 0.2473], ["Si", 0.7467, 0.578, 0.6012], ["Ti", 0.6153, 0.5968, 0.9035], ["O", 0.8805, 0.86, 0.8468], ["O", 0.6703, 0.6792, 0.3658], ["O", 0.143, 0.3731, 0.6415], ["O", 0.0313, 0.7557, 0.7344], ["O", 0.8423, 0.0585, 0.3481], ["N", 0.0679, 0.0011, 0.2802], ["O", 0.5544, 0.5251, 0.1839], ["O", 0.9892, 0.1338, 0.8521], ["O", 0.2373, 0.827, 0.2445], ["O", 0.3877, 0.6143, 0.6117], ["O", 0.9514, 0.4995, 0.9267], ["Si", 0.3066, 0.3627, 0.1429], ["Si", 0.0113, 0.4407, 0.8226], ["Si", 0.0532, 0.1086, 0.1887], ["Si", 0.6188, 0.3721, 0.6684], ["O", 0.0009, 0.006, 0.5318], ["O", 0.6972, 0.9201, 0.9423], ["O", 0.5888, 0.094, 0.8544], ["O", 0.68, 0.2379, 0.9871], ["N", 0.3055, 0.3085, 0.4963], ["O", 0.5089, 0.6302, 0.0075], ["O", 0.0712, 0.8232, 0.3863], ["Si", 0.3357, 0.7931, 0.1607], ["Si", 0.3851, 0.9256, 0.024], ["O", 0.1261, 0.0843, 0.6922], ["O", 0.0214, 0.5363, 0.7282], ["Si", 0.988, 0.5814, 0.2632], ["Ti", 0.7022, 0.9578, 0.4092], ["Si", 0.9689, 0.735, 0.071], ["Si", 0.9694, 0.3342, 0.2264], ["O", 0.3722, 0.662, 0.1738], ["O", 0.3497, 0.5319, 0.4056], ["O", 0.8429, 0.7817, 0.0433], ["O", 0.7126, 0.7127, 0.8743]]}, "run_times": ["r²SCAN and HSE06 on the channel's crystal in our DFT code (4 atoms): 11 s on 16 vCPUs (Intel Xeon).", "melt, quench and vibrations of the glass with PET-MAD, 6 runs (116 atoms): 2,760 to 3,113 s each on 4 vCPUs (AMD EPYC).", "r²SCAN relaxation of the glass in our DFT code, 6 runs (116 atoms): 142 to 260 s each on 16 vCPUs (AMD EPYC).", "levels of the glass in our DFT code, once with HSE06 and twice with dielectric-dependent PBE0, 6 runs (116 atoms): 180 to 379 s each on 16 vCPUs (AMD EPYC, Intel Xeon).", "melt and quench of the insulator on the channel with PET-MAD, 10 runs (296 atoms): 544 to 1,704 s each on 16 vCPUs (AMD EPYC, Intel Xeon).", "r²SCAN relaxation of the stack in our DFT code, 10 runs (386 atoms): 368 to 1,121 s each on 16 vCPUs (AMD EPYC, Intel Xeon)."]}